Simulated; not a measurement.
{"formula": "NbMnP", "space_group": "Pnma", "property": "electric field gradients and quadrupole couplings", "method": {"name": "r²SCAN", "program": "dft", "known_error": "In our tests on 74 crystals, none a known magnet or with a U, 83 quadrupole couplings lay typically 10% from the measured ones, but small ones can be far off, and in four salts with nearly degenerate d orbitals Fe's Mössbauer splittings were mostly 1.6 to 3 times too large."}, "notes": ["The gradients are for atoms at rest. Vzz is the tensor's principal value of largest size. A coupling is the size of eQVzz/h, for the isotope's tabulated quadrupole moment Q (Stone, IAEA, INDC(NDS)-0833, 2021).", "The gradients are those of the magnetic state, whose order, uneven filling of the orbitals or slight distortion can give a site a gradient or an asymmetry that the structure's symmetry forbids. Where it makes a site's atoms differ, the largest is given. An NQR line leaves out the hyperfine field of that order, which would split it.", "The remaining notes are on the crystal's structure and ground state.", "r²SCAN can give a metal moments that are too large, or that the real one lacks, and can choose the wrong order."], "caution": "Some of these results are doubtful; see the notes after them.", "structure": {"cell": {"a": 6.22, "b": 3.504, "c": 7.421}, "sites": [["Nb", "4c", 0.0331, 0.25, 0.1669], ["Mn", "4c", 0.1393, 0.25, 0.5612], ["P", "4c", 0.2671, 0.25, 0.8679]], "relaxed_in": "r²SCAN", "starting_structure": "a calculated one from the Materials Project"}, "values": {"sites": {"Nb": {"Vzz_1e21_V_per_m2": -2.61, "asymmetry": 0.08, "Vzz_axis": "at 82° to its shortest bond (to P)", "isotope": "93Nb", "quadrupole_coupling_size_MHz": 20.2, "highest_NQR_line_MHz": 3.37}, "Mn": {"Vzz_1e21_V_per_m2": 2.04, "asymmetry": 0.31, "isotope": "55Mn", "quadrupole_coupling_size_MHz": 16.3, "highest_NQR_line_MHz": 4.79}, "P": {"Vzz_1e21_V_per_m2": -1.26, "asymmetry": 0.81}}}, "ground_state": {"method": "r²SCAN", "program": "dft", "energy_above_hull_meV_per_atom": 0, "magnetic_order": "antiferromagnetic"}, "notes_on_the_results": {"notes": ["By Löwdin's projections, Nb's d orbitals hold 4.52 electrons, and dxy + dx²−y² − (dxz + dyz)/2 − dz² is −0.07, with z along the axis of Vzz. These counts move charge from anions to cations, so they compare only between sites with like neighbours, and to about 0.03 electron. A positive imbalance makes Vzz more positive, but uneven p orbitals, which aren't counted, often outweigh it.", "At Mn and P, a coarser mesh of k-points may change the gradient by up to a quarter, or by 0.04 × 10²¹ V/m² where it is small.", "Where the asymmetry is near 1, Vzz's sign and axis say little."]}, "run_times": {"this_property": ["r²SCAN single point with electric field gradients, 2 runs (12 atoms, spin-polarised): 44 s (540 k-points) and 1.9 min (1,092 k-points) on 16 vCPUs.", "r²SCAN single point (12 atoms, 540 k-points, spin-polarised): 76 s on 16 vCPUs (AMD EPYC).", "Together these used 62 vCPU-minutes."]}}